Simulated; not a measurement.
{"formula": "Al2O3", "space_group": "R-3c", "property": "the elastic constants, and the bulk, shear and Young's moduli", "method": {"name": "small strains, starting from the crystal as relaxed in revPBE+D3", "program": "our DFT code", "run_in": "revPBE+D3", "as_run": ["Our DFT code strained the relaxed crystal, in revPBE+D3."], "in_general": "The cell is strained slightly along each independent direction, its atoms are relaxed, and the elastic constants are read from the stresses, in the ground state's own method and magnetic order. The moduli are Hill's means for a dense polycrystal at 0 K. They say how a perfect crystal gives at first, and nothing of when it yields or breaks. Our DFT code, VASP or ABINIT gives the forces and stresses, and our own scripts fit the constants to them. Outside our DFT code they also relax the atoms, and they correct VASP's stress for its cutoff."}, "notes": ["Our DFT code strained the relaxed crystal, in revPBE+D3."], "structure": {"cell": {"a": 4.776, "c": 13.027}, "sites": [["Al", "12c", 0, 0, 0.148], ["O", "18e", 0.3068, 0, 0.25]], "relaxed_in": "revPBE+D3", "starting_structure": "a measured one from the Crystallography Open Database"}, "values": {"bulk_modulus_in_GPa": 238, "shear_modulus_in_GPa": 155, "Young's_modulus_in_GPa": 381}, "notes_on_the_results": {"notes": ["Elastic constants in GPa (atoms relaxed under strains of about 1%, x along a and y in the plane of a and b): C₁₁ = 464, C₁₂ = 151, C₁₃ = 112, C₃₃ = 465, C₄₄ = 143, C₁₄ = 18.7.", "A polycrystal, by Hill's mean: bulk modulus 238 GPa, shear modulus 155 GPa, Young's modulus 381 GPa, Poisson's ratio 0.23."]}, "run_times": {"this_calculation": ["Our DFT code, revPBE+D3 relaxation in a fixed cell for the elastic constants, 4 runs (10 atoms, 6×6×6 k-mesh): from 27 s (4 steps) to 40 s (5 steps) on 4 vCPUs (Intel Xeon), summing to 2.3 min."]}}